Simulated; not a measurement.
{"formula": "SrCuCrSe3", "space_group": "P2_1/m", "property": "orbital make-up of the electronic states", "method": {"name": "r²SCAN, with Löwdin's projections of the states", "program": "our DFT code", "known_error": "In our tests on 61 crystals, our DFT code and VASP agreed within 0.05 eV on a centre and 1 point on a share nine times in ten, but another choice of orbitals often changes a share by 10 to 60% of itself, and typically moves a centre by 0.1 eV, or by 0.3 for an early metal's d and 0.7 for a metal's p."}, "notes": ["Our DFT code projects the states on free atoms' orbitals, made orthogonal by Löwdin's method, and our own script averages over energy, so counts and shares are approximate.", "A shell's centre is the mean energy of the middle 80% of its filled states, over all its element's atoms, and its marks are the means around their 10% and 90% points. Its count includes its share of the bonds, so a formally empty shell has one too.", "Energies are from the valence-band top, and states are counted down to −12 eV, or −17 for Cr 3d and Se 4p. A shell may have gaps between its marks, so its centre is a mean and needn't be a level. Weight in a distant band can pull a mark far out, and the centre too.", "The shares of the highest filled and the lowest empty state are means over any states that are degenerate with them. Those within 0.3 eV can differ, since a flatter band nearby can outweigh that state.", "The rest of the states lies in shells that aren't named, such as most elements' outer s, or in no orbital, as between the atoms. Most metals' empty p shells aren't projected on, so their neighbours' counts and shares take in part of that weight.", "The empty d shell of Sr is projected on for the shares, and not for the counts.", "The d shell of Sr is wide enough to take in part of the neighbours' states, so its weight in the filled states can be too high.", "These states are calculated without spin–orbit coupling, which would split Se 4p.", "The remaining notes are on the crystal's structure and ground state.", "r²SCAN can choose the wrong magnetic order, or give one to a crystal that really has none."], "caution": "The crystal's structure or ground state is in some doubt; see the notes after the results.", "structure": {"cell": {"a": 7.891, "b": 3.911, "c": 8.827, "beta": 105.72}, "sites": [["Sr", "2e", 0.2026, 0.25, 0.2572], ["Cu", "2e", 0.0754, 0.25, 0.585], ["Cr", "2e", 0.6697, 0.25, 0.153], ["Se", "2e", 0.1193, 0.25, 0.8694], ["Se", "2e", 0.5474, 0.25, 0.8554], ["Se", "2e", 0.7501, 0.25, 0.4574]], "relaxed_in": "r²SCAN", "starting_structure": "a calculated one from the Open Quantum Materials Database"}, "values": {"filled_shells": {"Cu 3d": {"electrons_per_atom": 9.8, "centre_eV": -2.4, "lower_mark_eV": -4.0, "upper_mark_eV": -1.1}, "Cr 3d": {"electrons_per_atom": 4.7, "centre_eV": -2.93, "lower_mark_eV": -5.1, "upper_mark_eV": -1.7}, "Se 4p": {"electrons_per_atom": 4.9, "centre_eV": -3.53, "lower_mark_eV": -5.4, "upper_mark_eV": -1.3}}, "shares_within_0.3_eV_of_the_valence_band_top_percent": {"Se 4p": 54, "Cu 3d": 37, "Sr 4d": 4, "Cr 3d": 3, "the rest": 2}, "shares_within_0.3_eV_of_the_conduction_band_bottom_percent": {"Cr 3d": 52, "Se 4p": 30, "Sr 4d": 5, "Cu 3d": 1, "the rest": 11}, "shares_of_the_highest_filled_state_percent": {"Se 4p": 60, "Cu 3d": 35, "Sr 4d": 3, "Cr 3d": 2, "the rest": 1}, "shares_of_the_lowest_empty_state_percent": {"Cr 3d": 56, "Se 4p": 26, "Sr 4d": 3, "Cu 3d": 1, "the rest": 14}}, "ground_state": {"method": "r²SCAN", "program": "our DFT code", "energy_above_hull_meV_per_atom": 40, "magnetic_order": "antiferromagnetic"}, "notes_on_the_results": {"notes": ["The remaining notes are on the crystal's structure and ground state.", "Without a U, the gap in r²SCAN of a compound with moments on an open d shell can be several times too narrow."]}, "run_times": {"this_property": ["Our DFT code, r²SCAN single point with density of states, 2 runs (24 atoms, 96 k-points, 392-point k-mesh for the density of states, spin-polarised): 2.3 to 2.7 min each on 16 vCPUs (AMD EPYC).", "Of these, the runs added for the analysis of the shells (methods run: r²SCAN) used 43 vCPU-minutes.", "Of these, the runs added for the analysis of the band edges (methods run: r²SCAN) used 37 vCPU-minutes.", "A calculation may also rest on runs that weren't added for it."]}}